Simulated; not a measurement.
{"what": "Modifying a surface, as before an etch: added S, on bare Cu(100)", "coverage": "16 S atoms in the cell, which is 15.8 per nm², or 1 for each (1×1) cell of the unreconstructed face", "series": "The coverage changes, through 1, 4, 8, 12 and 16 in the cell.", "method": "Plane-wave PAW DFT in our DFT code, with a smooth cutoff centred on 570 eV, a Γ-centred 3×3 mesh, a dipole correction, and Gaussian smearing of 0.2 eV, extrapolated to zero. Slabs and gases were relaxed in r²SCAN+rVV10. RPBE and rev-vdW-DF2 are single points on the r²SCAN+rVV10 structures and lattice, and of those only rev-vdW-DF2 has dispersion. The cell keeps the untreated lattice, so a modified layer can be strained. Energies have no zero-point, thermal or spin–orbit terms, and none is a barrier. Each slab's energy had a search for lower electronic states, spin-polarised ones included. Each gas is the lowest of a few shapes, in each functional's own lowest spin, which needn't be the measured ground state.", "starting_surface": "Cu₈₀, over 101.4 Å². The slab was cut from the bulk crystal, with 5 atomic layers. The lowest 2 are held at the bulk's places.", "search": "Basin hopping with short anneals, on the learned potentials PET-MAD-XS and PET-MAD-S (1.6), which have no spin, tried 33,692 structures, with the added atoms on the surface, in its bonds and beneath it. From the lowest, 200 more were tried on another learned potential. The lowest structures on like materials, at a lower coverage (repeated at other sites) and with other added elements were also tried here, first on a learned potential. The surface's own atoms could move, but none was added or lost. A structure didn't count if a molecule had come off, if two like added atoms had bonded, if one lay among the held atoms, or if it stood over 6 Å above the starting top. DFT calculated 19 of them and relaxed 16, with PET-MAD-S choosing the optimiser's steps. DFT ranked them without spin, apart from the few that had a search for lower states, and then tried 17 of the others again with spin. The lowest in this cell needn't be the real surface's form, nor one that it can reach.", "known_errors": "This kind's check against measurements passed for structures, and missed for energies and levels. In r²SCAN+rVV10, 25 bond lengths of adatoms on metals, Si and Ge were off by a mean 1.3% (0.03 Å), and the commonest site was right in all 30 layers, though for I on Ni(100) the lowest structure was a rebuilt one, and not the measured overlayer. It overbound H, O, Cl and I on metals by a mean 12% of the bond to the free atom (0.41 eV in 14 cases, against a mark of 8%), and by 28% in the four with a halogen. On those 14, rev-vdW-DF2 erred by 12% and RPBE by 5%. They take the lowest calculated coverage, which can be below the measured one. In r²SCAN+rVV10, eight changes of a work function, ionisation energy or electron affinity were off by a mean 38% (0.51 eV, against a mark of 25%), and 11 of 12 measured signs were right. The largest error was 87% (2.6 eV), for O on diamond, where the search found a rebuilt layer that the real surface needn't have. Against nine measured enthalpies of reactions among main-group gases, the bare electronic energies were off by a mean 2% (0.16 eV) in r²SCAN+rVV10, 8% in RPBE, 5% in rev-vdW-DF2 and 2% in HSE06. Against four of tungsten's fluorides, which also lack spin–orbit coupling, r²SCAN+rVV10 overbound by a mean 7% (0.9 eV). Removal energies haven't been checked against measurements, and aren't etch rates. They can jump by several eV between coverages, with how well the hole heals. Of about 1,600 whose remaining atoms another calculation also reached, a fifth were over 10% lower with the rest in its lowest known form. RPBE's removal energies can be far below the others'. In one test each on Si, TiN and HfO₂, relaxing the slabs in RPBE at its own volume raised them by 1, 5 and 19% (up to 0.65 eV), which closed under a fifth of that difference. A second search, twice as hard and from another seed, ended over 0.05 eV a cell above or below the first in 3 of 78 plain overlayers, and in 33 of 76 rebuilt layers. Those 33 differed by a median 3% of the mean reaction energy (0.04 eV), and four by over 10%. On the same structures and one k-point, VASP differed from our DFT code by a mean 0.7% in both 173 reaction energies (0.01 eV) and 100 removal energies (0.03 eV). Lower structures can still have been missed. A rebuilt layer's shift of levels depends on the structure that its search ended in, which all the methods share. In 76 such layers a second search moved it by a mean 22% (0.24 eV) in r²SCAN+rVV10, and by up to 2 eV, with a change of sign. It moved 78 plain overlayers' shifts by a mean 4%, and seven of those by 0.05 to 0.5 eV.", "lowest_structure_in_r²SCAN+rVV10": "Back bonds broken in the cell: 76. Added atoms that lie beneath a neighbour: 8. Atoms other than H, N, O, S and halogens that lie over 1.2 Å from the starting places that they best match: 16 Cu (up to 3.8 Å; 12 lifted by over 1.5 Å, and at most 3.0). With so many moved, another matching of the atoms could give far fewer broken and new bonds. New bonds among the surface's own atoms: 4 Cu–Cu.", "reaction_energies_eV (negative is downhill)": [{"reaction": "1/2 S₂(g) → S(surface)", "mean_from_the_starting_surface": {"r²SCAN+rVV10": -1.72, "RPBE": -1.07, "rev-vdW-DF2": -1.53}, "methods_on_its_sign": "they agree", "mean_from_12_to_16_in_the_cell": {"r²SCAN+rVV10": -1.39, "RPBE": -0.51, "rev-vdW-DF2": -1.12}}, {"reaction": "S(g) → S(surface)", "mean_from_the_starting_surface": {"r²SCAN+rVV10": -4.15, "RPBE": -3.41, "rev-vdW-DF2": -3.99}, "methods_on_its_sign": "they agree"}, {"reaction": "H₂S(g) → S(surface) + H₂(g)", "mean_from_the_starting_surface": {"r²SCAN+rVV10": -0.91, "RPBE": -0.3, "rev-vdW-DF2": -0.76}, "methods_on_its_sign": "they agree"}], "taking_off_an_atom": {"about": "The energy to take one atom of the surface into the gas, alone or with ligands from within 5 Å. PET-MAD-S ranked up to 12 unlike atoms that have enough within that reach, mostly with only their own and the nearest others, and DFT relaxed what the easiest of those left behind. That had no further search, so each value is an upper bound on its reaction's energy in this cell. A lone atom was taken from a modified site. Bonds and moves are net changes, since a like atom can drop into the hole. Only these products were tried.", "from_this_surface": [{"leaves_as": "Cu(g)", "its_unpaired_electrons_in_r²SCAN+rVV10": 1, "energy_eV": {"r²SCAN+rVV10": 4.32, "RPBE": 3.08, "rev-vdW-DF2": 3.72}, "methods_on_the_sign": "they agree", "bonds_cut": {"Cu–Cu": 3, "Cu–S": 3}, "net_bonds_gained_by_the_rest": {"Cu–S": 1}, "atoms_tried": 4, "largest_move_of_the_rest_Å": 0.48}], "from_the_starting_surface": [{"leaves_as": "Cu(g)", "its_unpaired_electrons_in_r²SCAN+rVV10": 1, "energy_eV": {"r²SCAN+rVV10": 4.73, "RPBE": 3.5, "rev-vdW-DF2": 4.13}, "methods_on_the_sign": "they agree", "bonds_cut": {"Cu–Cu": 8}, "atoms_tried": 1, "largest_move_of_the_rest_Å": 0.03}]}, "the_modified_layer": {"about": "All in r²SCAN+rVV10, as means over each group. For the surface's own atoms, two numbers are the values before and after the modification. Bonds are judged by distance. A back bond joins two of the starting surface's atoms, other than H and terminal groups, and counts as broken once it's 25% longer or another atom has gone into it. ICOHP (more negative for a stronger covalent bond, and not a bond energy) and the bond order ICOBI come from our DFT code's own, still provisional projection, and compare only between bonds of the same elements. Bader's charges are left out where their basins are in doubt. Löwdin's depend on the projection, and show only trends.", "added_atoms": [{"atoms": "8 S, bonded to 6 Cu, with at least one of those over 0.6 Å above it", "height_over_those_Å": 0.36, "Bader_charge_e": -0.79, "Löwdin_charge_e": -0.78, "S–Cu": {"length_Å": 2.319, "range_Å": [2.23, 2.58], "ICOHP_eV": -1.59, "ICOBI": 0.2}}, {"atoms": "4 S, bonded to 4 Cu", "height_over_those_Å": 0.97, "Bader_charge_e": -0.68, "Löwdin_charge_e": -0.67, "S–Cu": {"length_Å": 2.234, "ICOHP_eV": -2.25, "ICOBI": 0.33}}, {"atoms": "4 S, bonded to 5 Cu", "height_over_those_Å": 0.61, "Bader_charge_e": -0.77, "Löwdin_charge_e": -0.76, "S–Cu": {"length_Å": 2.317, "range_Å": [2.27, 2.36], "ICOHP_eV": -1.8, "ICOBI": 0.26}}], "lowest_and_highest_added_atom_over_the_starting_top_Å": [-0.32, 3.33], "mean_distance_to_the_nearest_like_added_atom_Å": {"S": 3.52}, "the_surface's_atoms": [{"atoms": "16 Cu, bonded to 2 S of the added atoms", "rise_Å": 0.01, "Bader_charge_e": [0.02, 0.25], "change_of_Löwdin_charge_e": 0.23, "back_bonds_an_atom": {"before": 12.0, "kept": 8.2, "broken": 3.8}, "kept_back_bonds": {"to": "Cu", "length_Å": [2.52, 2.537], "ICOHP_eV": [-0.83, -0.77], "ICOBI": [0.102, 0.101]}}, {"atoms": "4 Cu, bonded to 3 S of the added atoms", "rise_Å": 1.13, "Bader_charge_e": [-0.02, 0.47], "change_of_Löwdin_charge_e": 0.47, "back_bonds_an_atom": {"before": 8.0, "kept": 3.0, "broken": 5.0}, "kept_back_bonds": {"to": "Cu", "length_Å": [2.505, 2.645], "ICOHP_eV": [-0.97, -0.51], "ICOBI": [0.136, 0.073]}}, {"atoms": "8 lifted Cu, bonded to 3 S of the added atoms", "rise_Å": 2.39, "Bader_charge_e": [-0.02, 0.48], "change_of_Löwdin_charge_e": 0.51, "back_bonds_an_atom": {"before": 8.0, "kept": 2.5, "broken": 5.5, "new": {"Cu": 0.5}}, "kept_back_bonds": {"to": "Cu", "length_Å": [2.518, 2.534], "ICOHP_eV": [-1.09, -0.66], "ICOBI": [0.152, 0.102]}}, {"atoms": "4 lifted Cu, bonded to 4 S of the added atoms", "rise_Å": 2.36, "Bader_charge_e": [-0.02, 0.57], "change_of_Löwdin_charge_e": 0.55, "back_bonds_an_atom": {"before": 8.0, "kept": 1.0, "broken": 7.0, "new": {"Cu": 1.0}}, "kept_back_bonds": {"to": "Cu", "length_Å": [2.517, 2.573], "ICOHP_eV": [-1.09, -0.54], "ICOBI": [0.152, 0.081]}}], "broken_back_bonds_in_the_cell": 76}, "levels_eV": {"work_function_before_and_after": {"r²SCAN+rVV10": [4.59, 5.58], "RPBE": [4.34, 5.25], "rev-vdW-DF2": [4.76, 5.59]}, "its_change": {"r²SCAN+rVV10": 0.98, "RPBE": 0.91, "rev-vdW-DF2": 0.83}}, "other_structures": {"others_that_r²SCAN+rVV10_relaxed_to_within_0.01_to_0.2_eV_a_cell": 6, "some_with_other_sites_or_bonds (which needn't be the next lowest)": [{"r²SCAN+rVV10_energy_above_this_one_eV_a_cell": 0.08, "added_atoms": "6 S bonded to 4 Cu; 5 S bonded to 6 Cu, with at least one of those over 0.6 Å above it; 2 S bonded to 5 Cu; 2 S bonded to 7 Cu, with at least one of those over 0.6 Å above it; 1 S bonded to 5 Cu, with at least one of those over 0.6 Å above it. Broken bonds of the surface's own: 72. New ones: 9."}]}, "structure": {"about": "Relaxed in r²SCAN+rVV10, in Cartesian Å, and without its 32 deepest atoms.", "cell": [[10.07, 0.0, 0.0], [0.0, 10.07, 0.0], [0.0, 0.0, 27.0]], "added": ["S 5.16 7.68 12.41", "S 7.68 5.16 12.41", "S 0.13 2.64 12.41", "S 2.65 0.12 12.41", "S 8.90 8.89 11.95", "S 1.34 6.37 11.95", "S 6.38 1.34 11.95", "S 3.86 3.86 11.95", "S 3.81 1.29 8.90", "S 1.29 3.81 8.90", "S 8.84 6.33 8.90", "S 6.33 8.84 8.90", "S 3.75 6.27 8.77", "S 6.27 3.75 8.77", "S 8.78 1.23 8.77", "S 1.23 8.78 8.77"], "others": ["Cu 5.50 5.49 12.05", "Cu 8.02 2.98 12.05", "Cu 2.98 8.01 12.05", "Cu 0.46 0.46 12.05", "Cu 6.60 9.12 11.45", "Cu 9.12 6.60 11.45", "Cu 1.57 4.08 11.44", "Cu 4.08 1.56 11.43", "Cu 5.78 3.26 10.90", "Cu 3.27 5.78 10.89", "Cu 8.30 0.74 10.89", "Cu 0.75 8.30 10.89", "Cu 5.00 7.52 10.22", "Cu 2.48 10.03 10.22", "Cu 7.52 5.00 10.22", "Cu 10.04 2.48 10.22", "Cu 2.53 2.53 7.43", "Cu 5.05 0.02 7.43", "Cu 0.02 5.05 7.43", "Cu 7.57 7.57 7.43", "Cu 0.02 2.54 7.40", "Cu 2.54 0.02 7.40", "Cu 7.58 5.06 7.40", "Cu 5.06 7.58 7.40", "Cu 5.02 5.02 7.35", "Cu 7.54 2.50 7.35", "Cu 2.51 7.54 7.34", "Cu 10.06 10.06 7.34", "Cu 5.02 2.50 7.31", "Cu 2.50 5.02 7.31", "Cu 7.53 10.05 7.31", "Cu 10.05 7.53 7.31", "Cu 3.77 1.25 5.58", "Cu 1.25 3.77 5.58", "Cu 6.28 8.80 5.58", "Cu 8.80 6.28 5.58", "Cu 8.82 3.78 5.57", "Cu 1.27 1.27 5.57", "Cu 3.78 8.82 5.57", "Cu 6.30 6.30 5.57", "Cu 6.30 3.79 5.56", "Cu 3.79 6.30 5.56", "Cu 8.82 1.27 5.56", "Cu 1.27 8.82 5.56", "Cu 3.77 3.77 5.54", "Cu 6.29 1.25 5.54", "Cu 1.25 6.29 5.54", "Cu 8.80 8.80 5.54"]}, "run_times": ["r²SCAN+rVV10 relaxation of the starting surface in our DFT code, with other functionals' single points (80 atoms): 1,246 s on 16 vCPUs (AMD EPYC).", "r²SCAN+rVV10 relaxations of a gas in our DFT code, with other functionals' single points, 5 runs (1 to 3 atoms): 29 to 671 s each on 8 vCPUs (AMD EPYC).", "relaxations with the treatment undone, on the learned potential PET-MAD-S (1.6): 36 s on 32 vCPUs (AMD EPYC).", "r²SCAN+rVV10 relaxations of the surfaces that products leave behind, in our DFT code, with other functionals' single points, 2 runs (79 to 95 atoms): 640 to 1,863 s each on 32 vCPUs (AMD EPYC, Intel Xeon).", "basin hopping on the learned potentials PET-MAD-XS and PET-MAD-S (1.6), 2 runs (96 atoms): 2,979 to 3,103 s each on 16 vCPUs (AMD EPYC, Intel Xeon).", "random changes to structures, with no calculation: 10 s on 4 vCPUs (AMD EPYC).", "relaxations with a learned potential, and not DFT, 4 runs (96 atoms): 2 to 36 s each on one shared H100.", "r²SCAN+rVV10 relaxations of a coverage's candidates in our DFT code, with other functionals' single points, 2 runs (96 atoms): 5,840 to 10,090 s each on 32 vCPUs (Intel Xeon)."]}